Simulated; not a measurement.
{"formula": "LiLa2AgO2S2", "space_group": "P-4m2", "property": "effective masses", "method": {"name": "r²SCAN without spin–orbit coupling or phonons, as the bare bands' conductivity masses, averaged over each edge's carriers at 300 K", "program": "The DFT code and BoltzTraP2 26.3.1", "known_error": "In our tests against HSE06 with spin–orbit coupling, r²SCAN's mean masses were 8% off for the electrons of 12 semiconductors and 13% off for the holes of nine, which were mostly too light."}, "notes": ["A carrier's mass is the harmonic mean over directions.", "The distance to the next band is the least at one k-point, among the states within 0.1 eV of the edge.", "The remaining notes are on the crystal's structure and ground state.", "r²SCAN puts Cu's and Ag's filled d levels too high, so such a compound's gap is typically 0.6 to 1.1 eV too narrow, and can close."], "structure": {"cell": {"a": 4.048, "c": 8.917}, "sites": [["Li", "1a", 0, 0, 0], ["Ag", "1b", 0.5, 0.5, 0], ["La", "2g", 0, 0.5, 0.3612], ["O", "1c", 0.5, 0.5, 0.5], ["O", "1d", 0, 0, 0.5], ["S", "2g", 0, 0.5, 0.8228]], "relaxed_in": "r²SCAN", "starting_structure": "a calculated one from the Open Quantum Materials Database"}, "values": {"electron_mass_mₑ": 0.47, "electron_masses_by_direction_mₑ": {"in the ab plane": 0.42, "along c": 0.61}, "electron_density_of_states_mass_mₑ": 0.45, "effective_density_of_conduction_states_at_300_K_per_cm3": 7.6e+18, "conduction_bottom_at": "Γ", "distance_to_the_next_conduction_band_eV": 0.36, "hole_mass_mₑ": 0.94, "hole_masses_by_direction_mₑ": {"in the ab plane": 0.72, "along c": 2.4}, "hole_density_of_states_mass_mₑ": 1.9, "effective_density_of_valence_states_at_300_K_per_cm3": 6.7e+19, "valence_top_at": "Γ", "distance_to_the_next_valence_band_eV": 0.0}, "ground_state": {"method": "r²SCAN", "program": "dft", "energy_above_hull_meV_per_atom": 1, "magnetic_order": "none"}, "notes_on_the_results": {"notes": ["Two bands meet at the valence top, to within 5 meV."]}, "run_times": {"this_property": ["r²SCAN single point with band energies, 4 runs (8 atoms, 64 k-points): from 13 s (bands at 50 k-points) to 31 s (bands at 102 k-points) on 4 vCPUs (Intel Xeon), summing to 73 s.", "r²SCAN single point with band energies, 2 runs (8 atoms, 64 k-points, bands at 320 k-points): 9 to 11 s each on 16 vCPUs (AMD EPYC).", "BoltzTraP2, band interpolation and Boltzmann transport (8 atoms, 5 bands, 409 irreducible k-points): 14 s on 4 vCPUs (Intel Xeon).", "Together these used 11 vCPU-minutes."]}}